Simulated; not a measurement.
{"formula": "Mg2RhPd9", "space_group": "P4/mmm", "property": "relaxed structure and formation energy", "method": {"name": "r²SCAN", "program": "dft", "known_error": "On alloys and other crystals with few anions or none in our tests, it missed measured formation enthalpies by 0.05 eV per atom and volumes by 1.5% on average. Its competing phases and elements may have used any of our builds. Put on one zero, their energies agreed within 0.13 meV per atom in nine of ten, but about one magnetic run in fifty ended in another state."}, "notes": ["A learned potential took the relaxation's first steps, and DFT finished it. No distortion of lower symmetry was looked for, except any that an order of spins or orbitals brings, so the crystal may be unstable against one.", "The hull is built from a list of measured and predicted phases of these elements, in the same method. Most of those were relaxed by a learned potential and then loosely by DFT, which in a few left the potential's cell as it was.", "In our tests the cohesive energies of 22 transition metals missed by 0.4 eV per atom on average, and a compound carries its elements' errors in proportion.", "The states at the Fermi level are averaged over about 0.1 eV.", "A label such as Pd1 counts that element's sites, in the structure's order.", "The formation energy is relative to hcp Mg, fcc Rh and fcc Pd (ferromagnetic in r²SCAN, unlike the real metal; the moments lower that metal by about 10 meV per Pd atom).", "Our list of phases has no other structure of this formula, so none was compared.", "The calculation leaves out spin–orbit coupling, which is strong on Rh, and can change or remove the moments, and with them the order and any gap.", "r²SCAN can give a metal moments that are too large, or that the real one lacks, and can choose the wrong order."], "caution": "Some of these results are doubtful; see the notes after them.", "structure": {"cell": {"a": 3.903, "c": 11.817}, "sites": [["Mg", "2g", 0, 0, 0.334], ["Rh", "1a", 0, 0, 0], ["Pd", "1c", 0.5, 0.5, 0], ["Pd", "2e", 0, 0.5, 0.5], ["Pd", "2h", 0.5, 0.5, 0.3318], ["Pd", "4i", 0, 0.5, 0.164]], "relaxed_in": "r²SCAN", "before_relaxation": {"source": "a calculated one from the Alexandria database", "space_group": "P4/mmm", "cell": {"a": 3.939, "c": 11.918}, "sites": [["Mg", "2g", 0, 0, 0.334], ["Rh", "1a", 0, 0, 0], ["Pd", "1c", 0.5, 0.5, 0], ["Pd", "2e", 0, 0.5, 0.5], ["Pd", "2h", 0.5, 0.5, 0.3323], ["Pd", "4i", 0, 0.5, 0.1643]]}}, "values": {"formation_energy_eV_per_atom": -0.291, "energy_above_hull_meV_per_atom": 38, "cohesive_energy_eV_per_atom": 4.11, "band_gap_eV": 0.0, "states_at_fermi_level_per_eV_per_atom": 1.03, "unenhanced_sommerfeld_coefficient_mJ_per_K2_per_mol_of_atoms": 2.43, "density_g_per_cm3": 10.23, "volume_Å3_per_atom": 15.0, "magnetic_order": "antiferromagnetic", "kind_of_order_is_decided_in_this_method": false, "net_moment_μB_per_formula_unit": 0.0, "dimensions_of_bonding": 3, "is_polar": false, "nearest_neighbours_Å": {"Pd–Pd": 2.75, "Rh–Pd": 2.75, "Mg–Pd": 2.76}, "neighbours": {"Mg": "12 Pd (4 at 2.76, 4 at 2.77 and 4 at 2.80 Å) [cuboctahedron]", "Rh": "12 Pd (8 at 2.75 and 4 at 2.76 Å) [cuboctahedron]", "Pd1": "8 Pd at 2.75 Å and 4 Rh at 2.76 Å [cuboctahedron]", "Pd2": "8 Pd (4 at 2.76 and 4 at 2.79 Å) and 4 Mg at 2.77 Å [cuboctahedron]", "Pd3": "4 Mg at 2.76 Å and 8 Pd (4 at 2.78 and 4 at 2.79 Å) [cuboctahedron]", "Pd4": "2 Rh at 2.75 Å, 8 Pd (2 at 2.75, 4 at 2.76 and 2 at 2.78 Å) and 2 Mg at 2.80 Å [cuboctahedron]"}, "shortest_distances_of_other_pairs_Å": {"Mg–Mg": 3.9, "Rh–Rh": 3.9, "Mg–Rh": 3.95}, "lowest_mixture_of_other_formulas": [{"formula": "MgPd5", "space_group": "Cmmm", "share_of_atoms": 0.75, "formation_energy_eV_per_atom": -0.334, "structure_is_from": "Alexandria"}, {"formula": "MgPd3", "space_group": "I4/mmm", "share_of_atoms": 0.167, "formation_energy_eV_per_atom": -0.471, "structure_is_from": "the Materials Project"}, {"formula": "Rh", "share_of_atoms": 0.083}], "energy_above_that_mixture_meV_per_atom": 38}, "notes_on_the_results": {"notes": ["The magnetic order is undecided, since the lowest states are too close to rank with confidence."]}, "run_times": {"relaxation_and_ground_state": ["The learned potential PET-MAD, first guess at the structure, which DFT may not use (12 atoms): 14 s on 4 vCPUs (Intel Xeon).", "r²SCAN single point, 4 runs (12 atoms): from 16 s (50 k-points, spin-polarised) to 29 s (256 k-points, spin-polarised, light settings) on 4 vCPUs (AMD EPYC), summing to 91 s.", "r²SCAN single point, 9 runs (spin-polarised): from 16 s (24 atoms, 128 k-points, light settings) to 70 s (48 atoms, 64 k-points, light settings) on 16 vCPUs (AMD EPYC), summing to 4.5 min.", "r²SCAN relaxation, 4 runs (spin-polarised): from 24 s (12 atoms, 648 k-points, 4 steps) to 65 s (24 atoms, 324 k-points, 5 steps) on 16 vCPUs (AMD EPYC), summing to 2.3 min.", "r²SCAN single point with band energies (24 atoms, 324 k-points, bands at 77 k-points, spin-polarised): 57 s on 16 vCPUs (AMD EPYC).", "Together these used 2.2 vCPU-hours."]}}